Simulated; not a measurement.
{"formula": "Y4TiIr5", "space_group": "P4/mmm", "property": "electric field gradients and quadrupole couplings", "method": {"name": "r²SCAN", "program": "dft", "known_error": "These runs use's own PAW data, which differ from the ground state's."}, "notes": ["The gradients are for atoms at rest. Vzz is the tensor's principal value of largest size. A coupling is the size of eQVzz/h, for the isotope's tabulated quadrupole moment Q (Stone, IAEA, INDC(NDS)-0833, 2021). A site's number counts its element's sites in the structure's order.", "Spin–orbit coupling is left out, which can move the gradients at and beside Ir. In our tests it moved some heavy elements' by next to nothing, and Bi's in Bi₂Se₃ by over half."], "caution": "Some of these results are doubtful; see the notes after them.", "values": {"sites": {"Y1": {"Vzz_1e21_V_per_m2": -4.99, "asymmetry": 0.0}, "Y2": {"Vzz_1e21_V_per_m2": -6.28, "asymmetry": 0.0}, "Ti": {"Vzz_1e21_V_per_m2": 0.65, "asymmetry": 0.0, "isotope": "49Ti", "quadrupole_coupling_size_MHz": 3.87, "highest_NQR_line_MHz": 0.83}, "Ir1": {"Vzz_1e21_V_per_m2": 18.6, "asymmetry": 0.0, "Vzz_axis": "along c", "isotope": "191Ir", "quadrupole_coupling_size_MHz": 366, "highest_NQR_line_MHz": 183}, "Ir2": {"Vzz_1e21_V_per_m2": -15.0, "asymmetry": 0.0, "Vzz_axis": "along c (towards a neighbouring Ir)", "isotope": "191Ir", "quadrupole_coupling_size_MHz": 295, "highest_NQR_line_MHz": 148}, "Ir3": {"Vzz_1e21_V_per_m2": 18.1, "asymmetry": 0.0, "Vzz_axis": "along c", "isotope": "191Ir", "quadrupole_coupling_size_MHz": 358, "highest_NQR_line_MHz": 179}}}, "structure": {"cell": {"a": 3.253, "c": 17.808}, "sites": [["Y", "2g", 0, 0, 0.193], ["Y", "2g", 0, 0, 0.3976], ["Ti", "1a", 0, 0, 0], ["Ir", "1d", 0.5, 0.5, 0.5], ["Ir", "2h", 0.5, 0.5, 0.0803], ["Ir", "2h", 0.5, 0.5, 0.2936]], "relaxed_in": "r²SCAN", "starting_structure": "a guess, made by putting other elements into a known structure and scaling its cell"}, "ground_state": {"method": "r²SCAN", "program": "dft", "energy_above_hull_meV_per_atom": 90, "magnetic_order": "none"}, "notes_on_the_results": {"notes": ["By Löwdin's projections in the DFT code, Ir1's d orbitals hold 8.14 electrons, and dxy + dx²−y² − (dxz + dyz)/2 − dz² is −0.09, with z along the axis of Vzz; Ir2's d orbitals hold 8.07 electrons, and dxy + dx²−y² − (dxz + dyz)/2 − dz² is −0.11, with z along the axis of Vzz; Ir3's d orbitals hold 8.13 electrons, and dxy + dx²−y² − (dxz + dyz)/2 − dz² is −0.09, with z along the axis of Vzz. These counts move charge from anions to cations, so they compare only between sites with like neighbours, and to about 0.03 electron. A positive imbalance makes Vzz more positive, but uneven p orbitals, which aren't counted, often outweigh it.", "The gradient at Ir1, Ir2 and Ir3 is less sure than the known error says.", "At Y1, Y2 and Ti, a coarser mesh of k-points may change the gradient by up to a quarter, or by 0.04 × 10²¹ V/m² where it is small."]}, "run_times": {"this_property": ["r²SCAN single point with electric field gradients (10 atoms, 2,028 k-points): 50 s on 4 vCPUs (Intel Xeon).", "r²SCAN single point with electric field gradients on a coarser k-mesh as a check (10 atoms, 1,024 k-points): 36 s on 4 vCPUs (Intel Xeon).", "r²SCAN single point (10 atoms, 484 k-points): 24 s on 4 vCPUs (AMD EPYC).", "Together these used 7.3 vCPU-minutes."]}}